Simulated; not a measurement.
{"formula": "Sr2CrWO6", "space_group": "P2_1/c", "property": "band gap", "method": {"name": "HSE06, without phonons or spin–orbit coupling", "program": "dft", "known_error": "In our tests on 44 magnetic insulators of 3d metals, HSE06 missed the measured gap, mostly an edge of absorption, by 0.7 eV on average, and was usually too wide."}, "notes": ["Those differ slightly, which adds to the error of any difference between the runs, and can by itself fail a check.", "The least direct gap is taken within one spin.", "HSE06's band edges were sought on its k-mesh, at points where the ground state's bands lie at or near their edges, and where its own levels pointed to a narrower gap. So a place that symmetry doesn't fix is usually taken from those bands, and is only rough.", "Spin–orbit coupling, which is left out, may change this gap.", "An atomic sphere holds only a third to three quarters of a 4d or 5d ion's spin.", "Coordinates of k are in the reciprocal axes of the conventional cell.", "The remaining notes are on the crystal's structure and ground state.", "The gap in r²SCAN+U may be too narrow, but a U on Mo or W can also open a gap in a crystal that is really a metal.", "The magnetic orders were compared without spin–orbit coupling, which is strong on W, and can change which is lowest.", "r²SCAN+U can choose the wrong magnetic order, or give one to a crystal that really has none."], "caution": "Some of these results are doubtful; see the notes after them.", "structure": {"cell": {"a": 5.555, "b": 5.527, "c": 9.682, "beta": 125.27}, "sites": [["Sr", "4e", 0.2493, 0.0064, 0.7488], ["Cr", "2a", 0, 0, 0], ["W", "2d", 0.5, 0, 0.5], ["O", "4e", 0.2136, -0.0001, 0.2489], ["O", "4e", 0.256, 0.7407, 0.0193], ["O", "4e", 0.2839, 0.2448, 0.017]], "relaxed_in": "r²SCAN+U (U = 1 eV on Cr and 3 eV on W)", "starting_structure": "a calculated one from the Alexandria database"}, "values": {"band_gap_eV": 0.42, "gap_type": "indirect", "valence_top_at": "zone-boundary point k = (0.5, 0, −1)", "conduction_bottom_at": "Γ", "least_direct_gap_eV": 0.69, "least_direct_gap_at": "near k = (0.04, 0, −0.47)", "band_gap_with_spin_orbit_eV": null, "sizes_of_the_largest_moments_within_atomic_spheres_μB": {"Cr": 2.34, "W": 0.39}}, "measured": ["Measured on Sr2CrWO6 (Fm-3m): ordered moment -0.33 μB (powder, for W, XMCD sum rules)."], "ground_state": {"method": "r²SCAN+U", "program": "dft", "energy_above_hull_meV_per_atom": 13, "band_gap_eV": 0.57, "band_gap_with_spin_orbit_eV": 0.58, "magnetic_order": "ferrimagnetic"}, "notes_on_the_results": {"notes": ["Both edges belong to the minority spin.", "HSE06 can hold up moments and open a false gap in a compound of a 4d or 5d metal that is really a metal, as many ruthenates and molybdates are.", "HSE06 with spin–orbit coupling isn't set up here for magnets. The change that the coupling makes in r²SCAN+U would leave a gap of 0.43 eV, but what it does to this partly filled shell there needn't hold in HSE06.", "The remaining notes are on the crystal's structure and ground state.", "The lowest calculated mixture of competing phases rests on the fitted energy of W, with which that metal's compounds are usually off by 0.1 eV for each of its atoms, and seldom by over 0.3. Alloys and other metal-rich compounds of W are left out in r²SCAN+U, and one of them might lower the mixture."]}, "run_times": {"this_property": ["HSE06 single point with band energies (20 atoms, 32 k-points, bands at 1 k-point, spin-polarised): 76 s on 16 vCPUs (AMD EPYC).", "PBEsol+U single point, 2 runs (20 atoms, 12 k-points, spin-polarised): 11 to 12 s each on 4 vCPUs (AMD EPYC).", "PBEsol+U search for the lowest filling of the orbitals (20 atoms, 12 k-points, spin-polarised, light settings): 71 s on 4 vCPUs (AMD EPYC).", "HSE06 single point with band energies (20 atoms, 32 k-points, bands at 1 k-point, spin-polarised): 3.0 min on 16 vCPUs (AMD EPYC).", "Together these used 75 vCPU-minutes."]}}